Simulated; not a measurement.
{"formula": "BiLaO2Te", "space_group": "I4/mmm", "property": "random alloy", "of": {"alloy": "(Bi1-xLax)2O2Te", "x": 0.5}, "method": {"name": "r²SCAN on a special quasirandom cell of 120 atoms, at 0 K and without the entropy of mixing; the gap is HSE06's without spin–orbit coupling, self-consistent on one k-point, plus what a dense mesh adds in the end members, and with degenerate band edges averaged", "program": "The DFT code, and icet 4.0 for the arrangement", "known_error": "In our tests on 56 compounds of Tl, Pb or Bi, HSE06 without spin–orbit coupling missed the measured gap by 0.5 eV on average, and was usually too wide."}, "notes": ["The distances are means over each shared site's 4 nearest atoms.", "The formation energy is relative to double hcp La, rhombohedral Bi, O₂ molecules and trigonal Te.", "Coordinates of k are in the reciprocal axes of the conventional cell."], "caution": "Some of these results are doubtful; see the notes after them.", "structure": {"cell": {"a": 4.062, "c": 12.975}, "sites": [[{"Bi": 0.5, "La": 0.5}, "4e", 0, 0, 0.3433], ["O", "4d", 0, 0.5, 0.25], ["Te", "2a", 0, 0, 0]], "relaxed_in": "r²SCAN", "starting_structure": "one between the relaxed Bi2O2Te and La2O2Te, both begun in the structure of Bi2O2Te, which is a calculated one from the Materials Project"}, "values": {"band_gap_eV": 1.67, "band_gap_with_spin_orbit_eV": 1.28, "gap_type": null, "bowing_at_this_x_eV": null, "end_members_gaps_in_this_structure_eV": {"Bi2O2Te": 0.3, "La2O2Te": 2.78}, "mixing_energy_meV_per_atom": 7.6, "interaction_parameter_eV_per_shared_site": 0.076, "formation_energy_eV_per_atom": -2.12, "density_g_per_cm3": 7.87, "volume_Å3_per_atom": 21.41, "volume_above_vegards_law_percent": 0.1, "mean_nearest_neighbour_distances_Å": {"Bi–O": 2.32, "La–O": 2.41}}, "ground_state": {"method": "r²SCAN", "program": "dft", "energy_above_hull_meV_per_atom": 44}, "notes_on_the_results": {"notes": ["The gap lies 0.1 eV above the line between the end members', and may be too wide by about as much, since so small a cell lacks the larger clusters that would narrow it.", "The conduction bottom has only 42% of its weight at Γ, unlike an end member's, so the gap counts as neither direct nor indirect. It may be narrower in a larger cell.", "The gap with spin–orbit coupling is HSE06's, less the 0.39 eV that the coupling takes from r²SCAN's gap in this cell.", "The bowing has no value, since a band edge is unlike the end members'. Taken as they stand, the gaps would give 0.11 eV.", "That figure is of the gap from zone-boundary point k = (0.5, 0, 0.5) to Γ, which is 0.33 eV in Bi2O2Te and 3.05 in La2O2Te.", "Among measured and predicted phases the hull is of La2O3 (P-3m1), Bi2Te3 (R-3m) and La3Bi5O12 (I-43m), and lies 36 meV per atom below the end members in this structure, from which the mixing energy is taken.", "The structure is the supercell's average, in Bi2O2Te's symmetry, and the atoms lie up to 0.13 Å from its sites. A learned potential took the relaxation's first steps, and DFT finished it."]}, "run_times": {"this_property": ["r²SCAN single point, 5 runs (5 atoms): from 3 s (147 k-points) to 9 s (192 k-points) on 4 vCPUs (AMD EPYC), summing to 27 s.", "r²SCAN relaxation, 2 runs (5 atoms, 5 steps): 7 s (200 k-points) and 9 s (400 k-points) on 4 vCPUs (AMD EPYC).", "r²SCAN single point with band energies, 2 runs (5 atoms, 243 k-points): 6 s (bands at 27 k-points) and 8 s (bands at 128 k-points) on 4 vCPUs (AMD EPYC).", "r²SCAN+SOC single point with band energies (5 atoms, 147 k-points, bands at 9 k-points): 8 s on 4 vCPUs (AMD EPYC).", "r²SCAN+SOC single point with density of states (5 atoms, 243 k-points, 1,944-point k-mesh for the density of states): 19 s on 16 vCPUs (Intel Xeon).", "The learned potential PET-MAD, first guess at the structure, which DFT may not use (5 atoms): 7 s on 4 vCPUs (AMD EPYC).", "r²SCAN single point, 4 runs (5 atoms): from 6 s (100 k-points, spin-polarised) to 10 s (192 k-points) on 4 vCPUs (Intel Xeon), summing to 33 s.", "r²SCAN relaxation, 3 runs (5 atoms): from 4 s (75 k-points, 2 steps) to 13 s (100 k-points, 6 steps) on 4 vCPUs (Intel Xeon), summing to 23 s.", "r²SCAN relaxation (120 atoms, 2×2×2 k-mesh, 6 steps): 4.6 min on 16 vCPUs (Intel Xeon).", "r²SCAN single point with band energies, 5 runs (5 atoms): from 3 s (100 k-points, bands at 10 k-points) to 7 s (100 k-points, bands at 61 k-points) on 4 vCPUs (Intel Xeon), summing to 25 s.", "r²SCAN single point with band energies (120 atoms, 1 k-point, bands at 12 k-points): 2.4 min on 16 vCPUs (Intel Xeon).", "The learned potential PET-MAD, relaxations of the shaken end members, with the choice of their supercell (120 atoms): 35 s on 4 vCPUs (AMD EPYC).", "HSE06 single point with band energies, 4 runs (5 atoms, bands at 8 k-points): from 8 s to 19 s (both of those: 147 k-points) on 16 vCPUs (Intel Xeon), summing to 57 s.", "icet and the learned potential PET-MAD, search for a special quasirandom structure, and its relaxation to start DFT from (120 atoms): 41 s on 4 vCPUs (AMD EPYC).", "r²SCAN+SOC single point with band energies, 2 runs (5 atoms, 24 k-points, bands at 8 k-points): 10 to 11 s each on 4 vCPUs (Intel Xeon).", "r²SCAN+SOC single point with band energies (120 atoms, 1 k-point, bands at 2 k-points): 3.9 min on 16 vCPUs (Intel Xeon).", "HSE06 single point with unfolded bands (120 atoms, 1 k-point, bands at 5 k-points): 80 min on 32 vCPUs (Intel Xeon).", "Together these used 46 vCPU-hours.", "Of these, the runs added for a random alloy's supercell (methods run: r²SCAN, a learned potential, HSE06, r²SCAN+SOC) used 46 vCPU-hours.", "A calculation may also rest on runs that weren't added for it.", "Its runs, timed or not, include those on its pure end members."]}}